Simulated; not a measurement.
{"formula": "La2MgTiO6", "space_group": "R-3", "property": "effective masses", "method": {"name": "r²SCAN without spin–orbit coupling or phonons, as the bare bands' conductivity masses, averaged over each edge's carriers at 300 K", "program": "The DFT code and BoltzTraP2 26.3.1"}, "notes": ["A carrier's mass is the harmonic mean over directions.", "The distance to the next band is the least at one k-point, among the states within 0.1 eV of the edge.", "Coordinates of k are in the reciprocal axes of the conventional cell.", "The remaining notes are on the crystal's structure and ground state.", "In a wide-gap oxide of Ti, V, Nb, Ta, Mo or W, the gap in r²SCAN is typically 0 to 15% below the measured edge of absorption, by our tests."], "caution": "Some of these results are doubtful; see the notes after them.", "structure": {"cell": {"a": 5.591, "c": 13.459}, "sites": [["La", "6c", 0, 0, 0.2499], ["Mg", "3a", 0, 0, 0], ["Ti", "3b", 0, 0, 0.5], ["O", "18f", 0.0101, 0.4348, 0.2487]], "relaxed_in": "r²SCAN", "starting_structure": "a calculated one from the Open Quantum Materials Database"}, "values": {"electron_mass_mₑ": 3.0, "electron_masses_by_direction_mₑ": {"in the ab plane": 3.1, "along c": 2.8}, "electron_density_of_states_mass_mₑ": 7.4, "effective_density_of_conduction_states_at_300_K_per_cm3": 5e+20, "conduction_bottom_at": "zone-boundary point k = (0, 0.5, 1)", "distance_to_the_next_conduction_band_eV": 0.09, "hole_mass_mₑ": 1.6, "hole_masses_by_direction_mₑ": {"in the ab plane": 3.1, "along c": 0.79}, "hole_density_of_states_mass_mₑ": 1.8, "effective_density_of_valence_states_at_300_K_per_cm3": 6e+19, "valence_top_at": "Γ", "distance_to_the_next_valence_band_eV": 0.13}, "ground_state": {"method": "r²SCAN", "program": "dft", "energy_above_hull_meV_per_atom": 6, "magnetic_order": "none"}, "notes_on_the_results": {"notes": ["The remaining notes are on the crystal's structure and ground state.", "The crystal lies 6 meV per atom above another structure of this formula, a measured one (COD 1521493) in space group P2_1/c."], "on_the_method": {"known_error": "We have no test on bands as narrow as its electrons', whose masses depend strongly on the functional, and whose real carriers often hop as small polarons, while in our tests the holes' masses of nine semiconductors were 13% off HSE06's."}}, "run_times": {"this_property": ["r²SCAN single point with band energies (10 atoms, 4×4×4 k-mesh, bands at 74 k-points): 10 s on 4 vCPUs (AMD EPYC).", "r²SCAN single point with band energies, 4 runs (10 atoms, 4×4×4 k-mesh): from 10 s (bands at 302 k-points) to 11 s (bands at 320 k-points) on 16 vCPUs (AMD EPYC), summing to 41 s.", "BoltzTraP2, band interpolation and Boltzmann transport (10 atoms, 6 bands, 598 irreducible k-points): 10 s on 4 vCPUs (AMD EPYC).", "Together these used 12 vCPU-minutes."]}}